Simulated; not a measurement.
{"material": "amorphous SiO₂/largely crystalline HfO₂ with an oxide layer of 75% Mo and 25% V", "family": "dipole layers between amorphous silica and largely crystalline hafnia", "design": {"dopant": "V", "codopant": "Mo", "share": 75}, "added_cations_1e14_per_cm2": {"Mo": 5.44, "V": 1.81}, "method": "Learned potentials made this structure. NEP89 quenched the two films, and PET-MAD relaxed them, and then, with every mass set to 25 u, melted the middle of the stack at 5000 K, held it at 3200 K for 4.5 ps, cooled it to 1400 K in 9 ps and then to 100 K, and relaxed it. r²SCAN at 500 eV (PAW, Γ point, dipole correction) then relaxed it for up to 12 steps, towards 0.12 eV/Å. Atoms tagged 0 stayed where the potentials put them, and those tagged 2 moved as one body. The undoped stacks' and crystalline oxides' values were calculated beforehand in the DFT code, with the same PAW files. A threshold shift is the vacuum step of a blank, which is the same stack with a layer of HfO₂, less this stack's.", "check_against_measurements": "This method missed its check: for six elements, differences between mean shifts were 0.32 V off, where 0.25 was allowed and predicting no change gives 0.44. That supports a large change's direction, and not its size. The other quantities are unchecked. No measured shift was compared for Mo. No measured shift was compared for V.", "limits": "There is no silicon channel, gate metal or fixed charge, and the layer was put at the interface by hand. The potentials have no explicit long-range electrostatics. PET-MAD's energies favour large dipoles more than r²SCAN's do, so it probably exaggerates differences between layers. The slab's free faces can set its gap. The melt's height is fixed by an assumed volume for each oxide, which the added thickness mostly repeats.", "note": "This is one small glass. Its step scatters from glass to glass by 0.6 to 1.2 V, depending on the layer, so only the mean of many is a prediction. A state's shares are as the DFT code divides it among the atoms, and another division would give other shares.", "zero_of_the_shifts": "The blank only adds HfO₂ to HfO₂, which should shift nothing, yet its vacuum step lies 0.26 ± 0.05 V from that of the stack with no layer, for an unknown cause. So the zero of these shifts is unsure by about that much, and those from the blank were mostly more negative than the measured ones. This layer's mean shift is negative from the blank and positive from the stack with no layer, so the calculation doesn't show which way it moves a threshold.", "threshold_shift_of_all_cells_V": {"mean": -0.216, "standard_error": 0.086, "cells": 121, "mean_from_the_stack_with_no_layer": 0.033}, "r2SCAN": {"vacuum_step_hafnia_less_silica_eV": -0.736, "slab_gap_eV": 1.513, "highest_filled_state_shares": {"Si": 0.03, "O": 0.95, "Hf": 0.01, "Mo": 0.01, "V": 0.0}, "lowest_empty_state_shares": {"Si": 0.0, "O": 0.33, "Hf": 0.02, "Mo": 0.3, "V": 0.35}, "threshold_shift_V": 0.339, "largest_force_left_eV_per_angstrom": 0.059, "dopants": {"Mo": {"effective_coordination_number": 3.99, "oxygen_bond_angstrom": 1.793, "share_of_its_oxygens_on_Si": 0.23, "share_of_its_oxygens_on_Hf": 0.42}, "V": {"effective_coordination_number": 3.93, "oxygen_bond_angstrom": 1.727, "share_of_its_oxygens_on_Si": 0.25, "share_of_its_oxygens_on_Hf": 0.5}}, "Si_O_Si_bridges": 40, "oxygens_on_one_Si": 16, "O_O_bonds": 0}, "structure_from_the_learned_potentials": {"cell_angstrom": [10.5, 10.5, 32.0], "elements": "Si O O Si Si Si Si O O Si Si O Si O O O O O O Si O O Si O O O O Si O Si O Si O O O O O O Si O O O Si O Si O Si Si O Si O Si Si O O Si O O O O O O O Si O Si O O O O O O O O O O Hf O O O O O O Hf Hf O Hf Hf Hf Hf O Hf O O Hf Hf Hf O O O O O O Hf Hf O O O O O O O Hf O O Hf O O O O O Hf O Hf O O O O O O O Hf O Hf O Hf Hf O O O Hf O Hf Hf O Mo O O O O O V Mo O O Mo O O O O O O O V O O O O Mo O O Mo Mo O O", "tags": "1110011111001010100011011001101010001010101110000111001010011011011101011112112112111111121112112111212211211121221112212111221212211211211122111111111111111111111111111111111", "positions_angstrom": [[0.021, 0.854, 13.115], [5.74, 4.362, 13.458], [3.096, 8.036, 11.694], [3.596, 3.694, 6.816], [5.059, 10.08, 8.636], [5.164, 8.907, 16.71], [4.073, 3.42, 20.877], [9.965, 9.949, 12.449], [9.253, 1.792, 13.49], [1.61, 7.403, 11.736], [6.963, 6.134, 8.404], [6.933, 4.547, 8.694], [9.976, 9.297, 10.935], [4.485, 0.013, 5.426], [4.302, 4.464, 10.926], [4.47, 0.942, 7.94], [1.003, 1.69, 12.153], [0.477, 1.61, 8.083], [4.698, 9.013, 7.488], [1.615, 8.083, 7.275], [9.081, 10.061, 18.798], [10.274, 5.868, 9.502], [4.222, 6.594, 6.769], [10.366, 4.151, 11.422], [7.864, 3.567, 11.005], [10.227, 4.294, 7.425], [6.672, 10.283, 8.803], [3.937, 9.407, 11.597], [8.812, 4.38, 13.425], [5.058, 1.201, 6.423], [7.951, 3.23, 15.461], [3.952, 9.093, 6.025], [10.04, 0.035, 9.914], [4.401, 7.62, 5.488], [2.312, 8.982, 6.066], [0.42, 6.954, 7.203], [1.783, 5.904, 11.09], [8.428, 6.353, 7.701], [4.257, 3.221, 9.858], [5.656, 6.439, 7.512], [0.728, 8.325, 10.7], [4.059, 3.789, 8.364], [2.605, 1.678, 11.828], [3.144, 2.146, 10.36], [7.156, 3.222, 9.598], [4.502, 2.638, 5.972], [7.608, 0.792, 7.904], [0.862, 3.185, 7.9], [8.03, 2.126, 8.775], [7.618, 7.308, 11.066], [5.151, 6.977, 20.104], [0.775, 4.907, 10.338], [9.959, 5.845, 7.942], [2.048, 3.235, 6.8], [8.575, 8.561, 10.765], [10.395, 0.1, 8.337], [6.802, 7.013, 9.717], [1.39, 3.783, 9.327], [3.802, 5.15, 6.168], [4.477, 9.644, 10.068], [2.912, 0.112, 11.916], [8.996, 0.065, 7.475], [10.358, 7.921, 18.636], [8.854, 4.538, 11.827], [0.916, 9.347, 8.076], [9.14, 3.14, 14.361], [5.727, 2.535, 9.929], [5.034, 9.47, 12.767], [6.688, 1.162, 6.588], [6.511, 7.661, 12.154], [2.917, 7.122, 7.684], [8.506, 6.062, 11.527], [3.65, 10.237, 22.565], [1.382, 3.584, 22.055], [3.835, 7.242, 23.207], [6.782, 0.223, 26.574], [7.397, 3.291, 20.677], [2.077, 5.934, 19.78], [8.712, 5.999, 24.934], [10.12, 7.034, 16.021], [0.287, 2.723, 19.161], [9.976, 3.959, 24.193], [2.954, 8.489, 19.768], [6.973, 10.21, 21.851], [6.51, 8.064, 19.175], [9.22, 7.574, 22.78], [8.309, 0.181, 17.171], [5.319, 6.487, 22.078], [0.143, 2.336, 23.119], [5.309, 5.799, 25.444], [5.332, 2.93, 19.945], [5.614, 2.302, 23.675], [7.517, 1.351, 19.687], [3.622, 9.39, 25.402], [5.51, 1.033, 19.005], [10.359, 5.905, 23.685], [7.648, 7.577, 24.228], [3.956, 4.873, 21.642], [2.753, 3.307, 19.92], [7.858, 7.048, 17.742], [6.694, 4.8, 26.418], [9.874, 4.674, 17.144], [0.414, 7.5, 24.698], [5.542, 9.842, 25.384], [2.345, 9.958, 21.109], [5.922, 9.809, 20.153], [7.456, 2.666, 24.484], [6.36, 5.996, 23.756], [0.084, 3.17, 15.178], [6.526, 8.341, 22.585], [2.034, 2.462, 24.319], [1.038, 0.361, 19.783], [2.786, 0.534, 24.146], [6.107, 7.87, 25.554], [3.494, 4.076, 15.265], [9.908, 7.37, 20.743], [6.68, 4.891, 21.433], [6.427, 0.255, 23.767], [4.668, 4.086, 24.421], [9.335, 2.682, 21.42], [3.555, 6.531, 25.946], [2.889, 4.05, 23.434], [3.615, 0.656, 19.749], [2.16, 1.689, 18.709], [8.59, 9.256, 24.845], [9.934, 0.791, 24.289], [1.849, 3.4, 17.293], [8.946, 2.386, 26.523], [3.85, 9.825, 16.75], [1.882, 5.625, 23.911], [4.502, 1.277, 24.97], [9.608, 0.951, 20.104], [3.829, 5.19, 18.002], [8.224, 0.915, 25.404], [4.937, 7.645, 17.705], [10.281, 9.361, 23.488], [8.348, 4.042, 25.619], [6.623, 1.849, 21.96], [1.179, 0.682, 22.412], [4.035, 2.522, 22.266], [2.505, 7.658, 24.702], [1.5, 9.589, 24.45], [10.256, 8.558, 14.484], [0.843, 4.386, 20.281], [0.746, 7.475, 13.097], [6.652, 8.862, 13.647], [4.04, 2.072, 17.646], [5.758, 8.514, 15.278], [1.76, 8.69, 15.298], [9.887, 5.654, 19.35], [0.804, 8.626, 21.644], [7.184, 3.234, 17.042], [4.176, 4.42, 12.808], [3.447, 5.855, 13.326], [3.214, 0.709, 14.56], [3.195, 7.007, 18.809], [2.27, 7.285, 17.446], [10.439, 5.653, 21.677], [0.621, 0.136, 14.435], [5.7, 3.967, 16.709], [9.343, 1.961, 17.201], [1.483, 0.796, 16.991], [6.364, 9.682, 17.61], [0.08, 3.196, 16.932], [8.976, 10.323, 21.747], [6.617, 1.613, 17.239], [7.252, 10.428, 13.638], [9.141, 9.618, 15.88], [2.317, 10.329, 15.677], [8.285, 8.059, 13.938], [3.274, 2.753, 12.847], [9.585, 6.677, 17.677], [3.787, 3.809, 16.91], [8.038, 7.805, 20.34], [7.645, 3.805, 18.572]]}, "structure_after_r2SCAN": {"cell_angstrom": [10.5, 10.5, 32.0], "elements": "Si O O Si Si Si Si O O Si Si O Si O O O O O O Si O O Si O O O O Si O Si O Si O O O O O O Si O O O Si O Si O Si Si O Si O Si Si O O Si O O O O O O O Si O Si O O O O O O O O O O Hf O O O O O O Hf Hf O Hf Hf Hf Hf O Hf O O Hf Hf Hf O O O O O O Hf Hf O O O O O O O Hf O O Hf O O O O O Hf O Hf O O O O O O O Hf O Hf O Hf Hf O O O Hf O Hf Hf O Mo O O O O O V Mo O O Mo O O O O O O O V O O O O Mo O O Mo Mo O O", "tags": "1110011111001010100011011001101010001010101110000111001010011011011101011112112112111111121112112111212211211121221112212111221212211211211122111111111111111111111111111111111", "positions_angstrom": [[0.155, 0.754, 13.237], [5.86, 4.344, 13.416], [3.201, 8.008, 11.772], [3.596, 3.694, 6.816], [5.059, 10.08, 8.636], [5.374, 8.755, 16.853], [4.301, 3.19, 21.046], [10.025, 9.946, 12.478], [9.414, 1.686, 13.718], [1.699, 7.406, 11.764], [6.963, 6.134, 8.404], [6.933, 4.547, 8.694], [10.047, 9.3, 10.967], [4.485, 0.013, 5.426], [4.293, 4.464, 10.941], [4.47, 0.942, 7.94], [1.115, 1.641, 12.294], [0.477, 1.61, 8.083], [4.698, 9.013, 7.488], [1.615, 8.083, 7.275], [9.377, 9.949, 18.886], [10.292, 5.877, 9.504], [4.222, 6.594, 6.769], [10.422, 4.125, 11.416], [7.9, 3.538, 11.007], [10.227, 4.294, 7.425], [6.672, 10.283, 8.803], [4.052, 9.375, 11.634], [8.932, 4.258, 13.447], [5.058, 1.201, 6.423], [8.173, 3.271, 15.608], [3.952, 9.093, 6.025], [10.062, 0.021, 9.921], [4.401, 7.62, 5.488], [2.312, 8.982, 6.066], [0.42, 6.954, 7.203], [1.815, 5.912, 11.094], [8.428, 6.353, 7.701], [4.257, 3.222, 9.861], [5.656, 6.439, 7.512], [0.839, 8.371, 10.753], [4.059, 3.789, 8.364], [2.699, 1.645, 11.886], [3.151, 2.151, 10.4], [7.166, 3.224, 9.601], [4.502, 2.638, 5.972], [7.608, 0.792, 7.904], [0.862, 3.185, 7.9], [8.03, 2.126, 8.775], [7.701, 7.261, 11.101], [5.455, 6.732, 20.254], [0.801, 4.921, 10.334], [9.959, 5.845, 7.942], [2.048, 3.235, 6.8], [8.68, 8.496, 10.798], [10.395, 0.1, 8.337], [6.858, 6.974, 9.759], [1.39, 3.783, 9.327], [3.802, 5.15, 6.168], [4.523, 9.619, 10.084], [3.046, 0.093, 11.968], [8.996, 0.065, 7.475], [10.592, 7.774, 18.841], [8.909, 4.471, 11.849], [0.916, 9.347, 8.076], [9.321, 3.104, 14.465], [5.732, 2.548, 9.942], [5.18, 9.441, 12.787], [6.688, 1.162, 6.588], [6.648, 7.617, 12.243], [2.917, 7.122, 7.684], [8.565, 6.001, 11.581], [3.908, 10.014, 22.74], [1.622, 3.348, 22.226], [4.086, 6.981, 23.391], [7.025, -0.03, 26.755], [7.642, 3.054, 20.86], [2.322, 5.734, 19.946], [8.955, 5.747, 25.115], [10.311, 6.955, 16.196], [0.522, 2.52, 19.306], [10.219, 3.706, 24.374], [3.289, 8.254, 20.066], [7.22, 9.938, 22.033], [6.757, 7.882, 19.336], [9.46, 7.332, 22.964], [8.536, 0.08, 17.309], [5.572, 6.244, 22.257], [0.4, 2.095, 23.31], [5.553, 5.547, 25.625], [5.572, 2.72, 20.122], [5.858, 2.046, 23.844], [7.774, 1.175, 19.799], [3.866, 9.138, 25.583], [5.746, 0.844, 19.155], [10.607, 5.652, 23.87], [7.892, 7.325, 24.409], [4.203, 4.638, 21.817], [2.988, 3.091, 20.078], [8.104, 6.895, 17.934], [6.938, 4.548, 26.599], [10.137, 4.567, 17.33], [0.658, 7.248, 24.879], [5.785, 9.589, 25.565], [2.604, 9.774, 21.272], [6.178, 9.633, 20.307], [7.699, 2.413, 24.665], [6.601, 5.748, 23.933], [0.276, 3.19, 15.27], [6.76, 8.087, 22.77], [2.277, 2.21, 24.5], [1.294, 0.175, 19.956], [3.03, 0.282, 24.327], [6.351, 7.617, 25.735], [3.732, 3.902, 15.417], [10.144, 7.17, 20.94], [6.931, 4.634, 21.648], [6.671, 0.002, 23.948], [4.911, 3.834, 24.602], [9.579, 2.46, 21.593], [3.799, 6.278, 26.127], [3.132, 3.804, 23.617], [3.854, 0.465, 19.89], [2.375, 1.493, 18.832], [8.834, 9.004, 25.026], [10.178, 0.538, 24.47], [2.068, 3.217, 17.419], [9.19, 2.134, 26.704], [4.048, 9.664, 16.886], [2.126, 5.373, 24.092], [4.746, 1.024, 25.151], [9.862, 0.744, 20.284], [4.001, 5.059, 18.105], [8.468, 0.662, 25.586], [5.16, 7.503, 17.872], [10.528, 9.114, 23.681], [8.592, 3.789, 25.8], [6.873, 1.583, 22.123], [1.436, 0.455, 22.601], [4.277, 2.286, 22.433], [2.749, 7.405, 24.883], [1.744, 9.337, 24.631], [10.393, 8.438, 14.603], [1.079, 4.177, 20.454], [0.855, 7.452, 13.143], [6.761, 8.817, 13.742], [4.28, 1.914, 17.782], [5.895, 8.381, 15.385], [1.924, 8.522, 15.422], [10.138, 5.49, 19.534], [1.053, 8.414, 21.811], [7.466, 3.116, 17.21], [4.276, 4.371, 12.822], [3.5, 5.738, 13.434], [3.406, 0.478, 14.638], [3.449, 6.827, 19.009], [2.484, 7.244, 17.71], [10.694, 5.437, 21.858], [0.801, -0.034, 14.498], [5.948, 3.852, 16.912], [9.539, 1.901, 17.268], [1.693, 0.632, 17.098], [6.583, 9.538, 17.736], [0.325, 3.094, 17.024], [9.22, 10.1, 21.913], [6.86, 1.513, 17.384], [7.309, 10.396, 13.852], [9.33, 9.544, 15.991], [2.522, 10.137, 15.794], [8.413, 8.042, 14.028], [3.414, 2.689, 12.911], [9.838, 6.537, 17.857], [4.076, 3.65, 17.05], [8.278, 7.7, 20.534], [7.899, 3.654, 18.751]]}, "run_times": ["melt and quench of 2 cells with the learned potential PET-MAD, 64 runs (175 atoms): 3,344 to 6,126 s each on 4 vCPUs (AMD EPYC, Intel Xeon).", "r²SCAN relaxation, 128 runs (175 atoms): 108 to 1,922 s each on 16 vCPUs (AMD EPYC, Intel Xeon).", "HSE06 single point, 3 runs (175 atoms): 608 to 1,364 s each on 16 vCPUs (AMD EPYC, Intel Xeon)."]}